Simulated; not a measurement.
{"formula": "Mg2ScNb3N6", "space_group": "C2/m", "property": "optical response and colour of a metal", "method": {"name": "r²SCAN", "program": "dft", "known_error": "In our tests on 21 metals, its reflectance near 633 nm missed the measured one by 4 percentage points in the median, but by 19 to 28 in copper, TiN and AuAl₂, and in an earlier test by 38 in VN."}, "notes": ["The spectrum is that of independent particles, without local fields or spin–orbit coupling. The free electrons' damping isn't calculated, but taken as 0.1 eV. The transitions between bands are smeared by 0.1 eV, and their lifetimes, which would smooth peaks and dips, are left out.", "The lowest plasmon is taken as the first energy at which ε₁ rises through zero with an ε₂ under 2, or under 5 if that zero is sharp. The strongest peak of energy loss can lie far higher."], "values": {"unscreened_plasma_energy_of_free_electrons_eV": 4.49, "least_unscreened_plasma_energy_over_polarisations_eV": 3.04, "polarisation_of_plasmon_and_onset": "in the direction in which the crystal conducts best", "lowest_plasmon_eV": 2.14, "interband_onset_eV": null, "width_of_clear_window_above_plasmon_eV": 0.0, "reflectance_percent": {"450 nm": 26, "550 nm": 27, "633 nm": 47, "650 nm": 50}, "permittivity_at_633_nm": {"ε1": -0.95, "ε2": 2.9}, "dip_in_reflectance": {"wavelength_nm": 480, "reflectance_percent": 25}, "interband_ε2": {"0.5 eV": 19, "0.75 eV": 10, "1 eV": 17, "1.25 eV": 16, "1.5 eV": 7.2, "2 eV": 2.5, "3 eV": 6.6, "5 eV": 3.7}, "plasmonic_quality_−ε1/ε2_at_633_nm": 0.33, "colour_CIELAB": {"L*": 62, "a*": 16, "b*": 7, "C*": 17}, "sunlight_absorbed_by_an_opaque_piece_percent": 51, "daylight_through_a_10_nm_film_percent": 64, "width_of_hyperbolic_range_eV": 0.71, "absorption_of_a_small_sphere_in_water_um2_per_um3": {"400 to 700 nm": 22, "700 to 1350 nm": 8.6}, "mean_interband_ε2_from_800_to_2500_nm": 14}, "structure": {"cell": {"a": 5.325, "b": 9.212, "c": 5.469, "beta": 108.73}, "sites": [["Mg", "4g", 0, 0.3345, 0], ["Sc", "2a", 0, 0, 0], ["Nb", "2d", 0, 0.5, 0.5], ["Nb", "4h", 0, 0.1755, 0.5], ["N", "4i", 0.2495, 0, 0.7399], ["N", "8j", 0.25, 0.3312, 0.7495]], "relaxed_in": "r²SCAN", "starting_structure": "a calculated one from the Alexandria database"}, "ground_state": {"method": "r²SCAN", "program": "dft", "energy_above_hull_meV_per_atom": 95, "magnetic_order": "none"}, "notes_on_the_results": {"notes": ["A reflectance is a flat surface's at normal incidence, and the colour is that of its mirror reflection in daylight. They and ε are means over polarisations. The film is free-standing, and the sunlight is AM1.5G. The sphere is far smaller than the wavelength, and a value for a range is a mean over photon energy. The dip is the lowest clear local minimum from 390 to 750 nm, and its place is only rough.", "The crystal is so anisotropic that the film is calculated from the whole tensor of ε, and not from its mean. The film's value is the daylight that passes through flat grains which are much wider than the wavelength, averaged over all their orientations, for unpolarised light that falls face on. A single crystal 10 nm thick would pass 57 to 74%, depending on its orientation. A film whose grains are far smaller than its thickness would pass 64%, by Bruggeman's effective medium. We haven't tested either model of the grains against a measured film, and grains of a size between them can give a value outside both.", "The free electrons' plasma energy is 4.49 eV (5.5 at 8° from a, 4.6 along b and 3.0 nearly perpendicular to the ab plane). The plasmon is given for light polarised in the direction in which the crystal conducts best. With the transitions between bands, the lowest plasmon lies at 2.14 eV, where that polarisation's ε₁ rises through zero and ε₂, with the free electrons' part, is 2.5. With such a loss a zero counts only if its width is under a fifth of its energy, and this one's width is 0.37 eV.", "Up to 8 eV, the mean ε₂ of the transitions between bands has local peaks of 21 at 1.1 eV, 7.9 at 3.2 eV and 11 at 6.7 eV. For light polarised in the direction in which the crystal conducts best, the ε₂ of the transitions between bands is already over 1 at 0.3 eV, the lowest energy that is looked at, so no onset is given. It is over 1 at the plasmon, so no clear window, in which it would stay under 1, opens there.", "At 633 nm, by axis, ε is −6.6 + 5.3i along b, −2.9 + 2.5i along a and 6.7 + 0.87i perpendicular to the ab plane. Depending on the polarisation, the reflectance runs from 20 to 66%, a contrast of 47 points by the unrounded values.", "Between 0.5 and 5 eV, a small sphere of it in water absorbs with its most prominent peak at 1.96 eV, where its cross-section for each volume is 37 μm² per μm³ and ε is −2.8 + 2.5i for the polarisation that absorbs most. The sphere's plasmon needs ε₁ near −3.5 and a small ε₂.", "From 1.34 eV to 2.05 eV the crystal is hyperbolic: ε₁ is negative for one polarisation and positive for another, and in both larger in size than ε₂. The loss matters least at 1.56 eV, where ε is −11 + 5.2i along a and 3.9 + 1.3i perpendicular to the ab plane. Its lower end is set by the positive ε₁, and just beyond it ε is 1.7 + 1.8i perpendicular to the ab plane. Its upper end is set by the negative ε₁, and just beyond it ε is −4.5 + 4.5i along b."]}, "run_times": {"this_property": ["r²SCAN single point with independent-particle optics (12 atoms, 8×8×8 k-mesh, 114 bands, k·p interpolation between the k-points): 44 s on 16 vCPUs (AMD EPYC)."]}}